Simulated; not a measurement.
{"formula": "Hf3MnNi12", "space_group": "P4/mmm", "property": "electric field gradients and quadrupole couplings", "method": {"name": "r²SCAN", "program": "our DFT code", "known_error": "In our tests on 74 crystals, none a known magnet or with a U, 83 quadrupole couplings lay typically 10% from the measured ones, but small ones can be far off, and in four salts with nearly degenerate d orbitals Fe's Mössbauer splittings were mostly 1.6 to 3 times too large."}, "notes": ["The gradients are for atoms at rest. Vzz is the tensor's principal value of largest size. A coupling is the size of eQVzz/h, for the isotope's tabulated quadrupole moment Q (Stone, IAEA, INDC(NDS)-0833, 2021). A site's number counts its element's sites in the structure's order.", "Spin–orbit coupling is left out, which can move the gradients at and beside Hf. In our tests it moved some heavy elements' by next to nothing, and Bi's in Bi₂Se₃ by over half.", "The gradients are those of the magnetic state, whose order, uneven filling of the orbitals or slight distortion can give a site a gradient or an asymmetry that the structure's symmetry forbids. Where it makes a site's atoms differ, the largest is given. An NQR line leaves out the hyperfine field of that order, which would split it.", "The remaining notes are on the crystal's structure and ground state.", "r²SCAN can give a metal moments that are too large, or that the real one lacks, and can choose the wrong order."], "caution": "Some of these results are doubtful; see the notes after them.", "values": {"sites": {"Hf1": {"Vzz_1e21_V_per_m2": null}, "Hf2": {"Vzz_1e21_V_per_m2": 0.55, "asymmetry": 0.0, "isotope": "177Hf", "quadrupole_coupling_size_MHz": 44.5, "highest_NQR_line_MHz": 9.53}, "Mn": {"Vzz_1e21_V_per_m2": -0.23, "asymmetry": 0.0, "Vzz_axis": "along c", "isotope": "55Mn", "quadrupole_coupling_size_MHz": 1.87, "highest_NQR_line_MHz": 0.56}, "Ni1": {"Vzz_1e21_V_per_m2": -3.83, "asymmetry": 0.0, "isotope": "61Ni", "quadrupole_coupling_size_MHz": 15.0, "highest_NQR_line_MHz": 7.5}, "Ni2": {"Vzz_1e21_V_per_m2": 3.18, "asymmetry": 0.0, "isotope": "61Ni", "quadrupole_coupling_size_MHz": 12.5, "highest_NQR_line_MHz": 6.23}, "Ni3": {"Vzz_1e21_V_per_m2": -3.9, "asymmetry": 0.0, "isotope": "61Ni", "quadrupole_coupling_size_MHz": 15.3, "highest_NQR_line_MHz": 7.64}, "Ni4": {"Vzz_1e21_V_per_m2": -3.41, "asymmetry": 0.12, "isotope": "61Ni", "quadrupole_coupling_size_MHz": 13.3, "highest_NQR_line_MHz": 6.69}, "Ni5": {"Vzz_1e21_V_per_m2": -0.73, "asymmetry": 0.96, "isotope": "61Ni", "quadrupole_coupling_size_MHz": 2.85, "highest_NQR_line_MHz": 1.63}}}, "structure": {"cell": {"a": 3.669, "c": 14.579}, "sites": [["Hf", "1a", 0, 0, 0], ["Hf", "2g", 0, 0, 0.2564], ["Mn", "1b", 0, 0, 0.5], ["Ni", "1c", 0.5, 0.5, 0], ["Ni", "1d", 0.5, 0.5, 0.5], ["Ni", "2h", 0.5, 0.5, 0.253], ["Ni", "4i", 0, 0.5, 0.127], ["Ni", "4i", 0, 0.5, 0.3823]], "relaxed_in": "r²SCAN", "starting_structure": "a calculated one from the Alexandria database"}, "ground_state": {"method": "r²SCAN", "program": "our DFT code", "energy_above_hull_meV_per_atom": 33, "magnetic_order": "ferromagnetic", "kind_of_order_is_decided_in_this_method": false}, "notes_on_the_results": {"notes": ["In 10²¹ V/m², Vzz comes out as +0.38 (asymmetry 0.00) at Hf1. That isn't given as a value, since it changes much with the k-points.", "By Löwdin's projections, Mn's d orbitals hold 5.65 electrons, and dxy + dx²−y² − (dxz + dyz)/2 − dz² is −0.01, with z along the axis of Vzz. These counts move charge from anions to cations, so they compare only between sites with like neighbours, and to about 0.03 electron. A positive imbalance makes Vzz more positive, but uneven p orbitals, which aren't counted, often outweigh it.", "The gradient at Ni1, Ni2, Ni3, Ni4 and Ni5 is less sure than the known error says. In our repeats of gradients over 0.3 × 10²¹ V/m² that passed our other checks, our DFT code's and VASP's sizes differed by over a quarter at 17 of 48 sites of Ni and 12 of 44 of Ir, against 4% of all others.", "At Hf2, Ni1, Ni2, Ni3, Ni4 and Ni5, a coarser mesh of k-points may change the gradient by up to a quarter, or by 0.04 × 10²¹ V/m² where it is small.", "Where the asymmetry is near 1, Vzz's sign and axis say little.", "The remaining notes are on the crystal's structure and ground state.", "The magnetic order is undecided, since the lowest states are too close to rank with confidence."]}, "run_times": {"this_property": ["Our DFT code, r²SCAN single point with electric field gradients, 2 runs (16 atoms, spin-polarised): 38 s (484 k-points) and 77 s (864 k-points) on 16 vCPUs (AMD EPYC).", "Our DFT code, r²SCAN single point (16 atoms, 1,296 k-points, spin-polarised): 2.4 min on 16 vCPUs (AMD EPYC).", "Together these used 68 vCPU-minutes."]}}